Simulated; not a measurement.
{"formula": "Ba3SnO4", "space_group": "Pmn2_1", "property": "piezoelectric response", "method": {"name": "r²SCAN, from the Berry phases and stresses of strained cells, the Born charges and the vibrations at Γ, at 0 K", "program": "dft", "known_error": "In our tests of r²SCAN on three crystals like wurtzite, d₃₃ was 2 to 20% from the measured one, and a soft crystal's coefficients, or those whose electrons' and atoms' parts largely cancel, can be much further off."}, "notes": ["The values leave out spin–orbit coupling.", "The remaining notes are on the crystal's structure and ground state.", "The gap in r²SCAN is typically 20 to 30% too narrow, by our tests."], "caution": "Some of these results are doubtful; see the notes after them.", "structure": {"cell": {"a": 10.451, "b": 5.561, "c": 5.574}, "sites": [["Ba", "2a", 0, 0.2431, 0], ["Ba", "4b", 0.2506, 0.7486, 0.0081], ["Sn", "2a", 0, 0.7514, 0.5087], ["O", "2a", 0, 0.1163, 0.4806], ["O", "2a", 0, 0.7357, 0.8742], ["O", "4b", 0.2491, 0.2394, 0.022]], "relaxed_in": "r²SCAN", "starting_structure": "a calculated one from the Alexandria database"}, "values": {"largest_longitudinal_e_C_per_m2": null, "largest_longitudinal_d_pC_per_N": null, "largest_shear_d_pC_per_N": null, "size_of_hydrostatic_d_pC_per_N": null, "largest_longitudinal_g_mV_m_per_N": null, "largest_thickness_coupling_k2_percent": null, "largest_shear_thickness_coupling_k2_percent": null, "largest_clamped_film_e31f_C_per_m2": null, "largest_harvesting_figure_GPa": null, "e_C_per_m2": null, "d_pC_per_N": null}, "ground_state": {"method": "r²SCAN", "program": "dft", "energy_above_hull_meV_per_atom": 74, "magnetic_order": "none"}, "notes_on_the_results": {"notes": ["No reliable coefficients were found. A vibration at Γ is imaginary, at 136i cm⁻¹, so in r²SCAN the crystal would distort, unless zero-point motion or heat holds it. The response to a strain is given only at a minimum. That vibration's kinetic energy is 58% O and 40% Sn. Moving the atoms along the vibration at 136i cm⁻¹ would lower the space group to Pc.", "The remaining notes are on the crystal's structure and ground state.", "The crystal's relaxation moved far from the starting structure."]}, "run_times": {"this_property": ["r²SCAN DFPT Γ-point phonons, permittivity and Born charges with their ground state (16 atoms, 36 k-points, further k-points of its own for the field's response): 74 s on 16 vCPUs (AMD EPYC)."]}}